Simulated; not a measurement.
{"formula": "K3TiCl6", "space_group": "P2_1/c", "property": "Bader charges", "method": {"name": "r²SCAN+U+rVV10 (U = 1.4 eV on Ti), with Bader's analysis of the density", "program": "our DFT code", "known_error": "In our tests on over 100 crystals, our DFT code's and VASP's mean charges of an element differed by 0.01 e in the median, and by about 0.3 e at most, in perchlorates, where our DFT code's match a calculation with all the electrons."}, "notes": ["Sites are numbered by element in the order of the structure's list, and are given only where an element's atoms differ by 0.05 e or more.", "A Bader charge is not an oxidation state: in a salt it's usually smaller, and in an alloy it also counts how the atoms share the space.", "Our own script averages the atoms' charges, and gives any maximum of the density on a bond between two like atoms of a non-metal or metalloid to those atoms.", "The remaining notes are on the crystal's structure and ground state.", "In our tests on five chlorides and bromides, the gap in r²SCAN with a U was up to 1.5 eV too narrow.", "r²SCAN+U+rVV10 can choose the wrong magnetic order, or give one to a crystal that really has none.", "A U can give moments to a compound with one d electron that really has none, as it does the metal SrVO₃, and VO₂, whose ions really pair."], "caution": "The crystal's structure or ground state is in some doubt; see the notes after the results.", "structure": {"cell": {"a": 12.515, "b": 7.498, "c": 11.935, "beta": 107.92}, "sites": [["K", "4e", 0.0949, 0.0509, 0.3571], ["K", "4e", 0.3161, 0.5647, 0.2636], ["K", "4e", 0.3193, 0.0717, 0.1181], ["Ti", "2a", 0, 0, 0], ["Ti", "2d", 0.5, 0, 0.5], ["Cl", "4e", 0.096, 0.2236, 0.6005], ["Cl", "4e", 0.1202, 0.5045, 0.3797], ["Cl", "4e", 0.1298, 0.6829, 0.6511], ["Cl", "4e", 0.3499, 0.2084, 0.3957], ["Cl", "4e", 0.3523, 0.7008, 0.0081], ["Cl", "4e", 0.4987, 0.6354, 0.8112]], "relaxed_in": "r²SCAN+U+rVV10 (U = 1.4 eV on Ti)", "starting_structure": "a calculated one from the Materials Project"}, "values": {"mean_charges_e": {"K": 0.87, "Ti": 1.93, "Cl": -0.76}, "charges_of_unlike_sites_e": {"Cl1": -0.78, "Cl2": -0.73, "Cl3": -0.76, "Cl4": -0.77, "Cl5": -0.74, "Cl6": -0.77}, "mean_basin_volumes_Å3": {"K": 21.0, "Ti": 9.5, "Cl": 31.9}}, "ground_state": {"method": "r²SCAN+U+rVV10", "program": "our DFT code", "energy_above_hull_meV_per_atom": 0, "magnetic_order": "ferromagnetic", "kind_of_order_is_decided_in_this_method": false}, "notes_on_the_results": {"notes": ["The remaining notes are on the crystal's structure and ground state.", "Learned potentials relaxed some other structures of this formula and put them higher, and DFT didn't calculate them, so one may still be lower.", "The magnetic order is undecided, since the lowest states are too close to rank with confidence. The spins lie 7.0 Å or more apart and hardly couple, so they would be paramagnetic at all but the lowest temperatures.", "The gap depends on the order: in r²SCAN+U+rVV10 and on the same k-points, another state, with opposed spins and no net moment, has a gap that is 0.09 eV wider."]}, "run_times": {"this_property": ["Our DFT code, r²SCAN+U+rVV10 single point with Bader charges (40 atoms, 36 k-points, spin-polarised): 1.9 min on 16 vCPUs (AMD EPYC)."]}}